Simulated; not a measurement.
{"formula": "TiMnCo2Rh2Al2", "space_group": "P-4m2", "property": "relaxed structure and formation energy", "method": {"name": "r²SCAN", "program": "dft", "known_error": "On magnetic metals in our tests, it missed measured formation enthalpies by 0.08 eV per atom and volumes by 2% on average. Its competing phases and elements may have used any of our builds. Put on one zero, their energies agreed within 0.13 meV per atom in nine of ten, but about one magnetic run in fifty ended in another state."}, "notes": ["A learned potential took the relaxation's first steps, and DFT finished it. No distortion of lower symmetry was looked for, except any that an order of spins or orbitals brings, so the crystal may be unstable against one.", "The hull is built from a list of measured and predicted phases of these elements, in the same method. Most of those were relaxed by a learned potential and then loosely by DFT, which in a few left the potential's cell as it was.", "In our tests the cohesive energies of 22 transition metals missed by 0.4 eV per atom on average, and a compound carries its elements' errors in proportion.", "The states at the Fermi level are averaged over about 0.1 eV.", "A label such as Al1 counts that element's sites, in the structure's order.", "Our list of phases has no other structure of this formula, so none was compared.", "r²SCAN puts the magnetic metals Cr, Fe and Co too low in energy beside many of their compounds, so one that has been made can seem unstable, most of all where that element is among its competing phases. In our tests, the formation energies of CoSb, Co₂P, Zr₂Co, HfCo₂, FeGe, FeSi and Cr₃Si lay about 0.1 to 0.2 eV per atom above measured ones, but those of Pt's alloys with Cr or Fe (CrPt₃, FePt, FePt₃ and Fe₃Pt) lay about as far below.", "r²SCAN can give a metal moments that are too large, or that the real one lacks, and can choose the wrong order."], "values": {"formation_energy_eV_per_atom": -0.739, "energy_above_hull_meV_per_atom": 33, "cohesive_energy_eV_per_atom": 5.17, "band_gap_eV": 0.0, "states_at_fermi_level_per_eV_per_atom": 0.18, "unenhanced_sommerfeld_coefficient_mJ_per_K2_per_mol_of_atoms": 0.42, "density_g_per_cm3": 7.7, "volume_Å3_per_atom": 12.94, "magnetic_order": "ferromagnetic", "kind_of_order_is_decided_in_this_method": true, "net_moment_μB_per_formula_unit": 5.01, "dimensions_of_bonding": 3, "is_polar": false, "nearest_neighbours_Å": {"Co–Al": 2.56, "Mn–Co": 2.56, "Rh–Al": 2.56, "Ti–Rh": 2.56}, "neighbours": {"Ti": "4 Rh at 2.56 Å, 4 Co at 2.56 Å and 6 Al (4 at 2.94 and 2 at 3.00 Å)", "Mn": "4 Co at 2.56 Å, 4 Rh at 2.57 Å and 6 Al (4 at 2.94 and 2 at 3.00 Å)", "Co": "2 Mn at 2.56 Å, 4 Al at 2.56 Å, 2 Ti at 2.56 Å and 6 Rh (4 at 2.94 and 2 at 3.00 Å)", "Rh": "2 Ti at 2.56 Å, 4 Al (2 at 2.56 and 2 at 2.57 Å), 2 Mn at 2.57 Å and 6 Co (4 at 2.94 and 2 at 3.00 Å)", "Al1": "4 Rh at 2.56 Å, 4 Co at 2.56 Å, 4 Ti at 2.94 Å and 2 Mn at 3.00 Å", "Al2": "4 Co at 2.56 Å, 4 Rh at 2.57 Å, 4 Mn at 2.94 Å and 2 Ti at 3.00 Å"}, "lowest_mixture_of_other_formulas": [{"formula": "RhAl", "space_group": "Pm-3m", "share_of_atoms": 0.5, "formation_energy_eV_per_atom": -1.167, "structure_is_from": "the Materials Project"}, {"formula": "TiMnCo2", "space_group": "Fm-3m", "share_of_atoms": 0.5, "formation_energy_eV_per_atom": -0.378, "structure_is_from": "the Materials Project"}], "energy_above_that_mixture_meV_per_atom": 33}, "structure": {"cell": {"a": 4.153, "c": 6.002}, "sites": [["Ti", "1a", 0, 0, 0], ["Mn", "1c", 0.5, 0.5, 0.5], ["Co", "2g", 0, 0.5, 0.2507], ["Rh", "2g", 0, 0.5, 0.7514], ["Al", "1b", 0.5, 0.5, 0], ["Al", "1d", 0, 0, 0.5]], "relaxed_in": "r²SCAN", "before_relaxation": {"source": "a calculated one from the Open Quantum Materials Database", "space_group": "P-4m2", "cell": {"a": 4.161, "c": 6.029}, "sites": [["Ti", "1a", 0, 0, 0], ["Mn", "1c", 0.5, 0.5, 0.5], ["Co", "2g", 0, 0.5, 0.2509], ["Rh", "2g", 0, 0.5, 0.7516], ["Al", "1b", 0.5, 0.5, 0], ["Al", "1d", 0, 0, 0.5]]}}, "notes_on_the_results": {"notes": ["The formation energy is relative to ω-Ti (lower in r²SCAN than its usual form), antiferromagnetic δ-Mn (lower in r²SCAN than its usual form), ferromagnetic fcc Co (lower in r²SCAN than its usual form), fcc Rh and fcc Al.", "Its electrons could fill whole bands, but these overlap the next by at least 0.92 eV."]}, "run_times": {"relaxation_and_ground_state": ["The learned potential PET-OMat, first guess at the structure, which DFT may not use (8 atoms): 11 s on 4 vCPUs (AMD EPYC).", "r²SCAN single point, 2 runs (8 atoms, spin-polarised): 21 s (96 k-points) and 46 s (490 k-points, light settings) on 4 vCPUs (AMD EPYC).", "r²SCAN relaxation, 3 runs (spin-polarised, 6 steps): from 19 s (8 atoms, 392 k-points) to 50 s (16 atoms, 200 k-points) on 16 vCPUs (AMD EPYC), summing to 95 s.", "r²SCAN single point, 6 runs (8 atoms, spin-polarised): from 17 s (490 k-points, light settings) to 35 s (864 k-points) on 4 vCPUs (AMD EPYC), summing to 2.5 min.", "r²SCAN single point, 7 runs (16 atoms, spin-polarised): from 13 s to 78 s (both of those: 256 k-points, light settings) on 16 vCPUs (AMD EPYC), summing to 3.4 min.", "r²SCAN single point with band energies (8 atoms, 864 k-points, bands at 207 k-points, spin-polarised): 42 s on 16 vCPUs (Intel Xeon).", "r²SCAN single point with band energies, 2 runs (8 atoms, 864 k-points, spin-polarised): 30 s (bands at 6 k-points) and 39 s (bands at 12 k-points) on 4 vCPUs (AMD EPYC).", "Together these used 1.8 vCPU-hours."]}}